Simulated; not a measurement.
{"formula": "Na2PtH2F8", "space_group": "C2/m", "property": "refractive index and optical absorption", "method": {"name": "r²SCAN by independent particles, moved to HSE06's gap, without excitons, local fields, phonons or spin–orbit coupling", "program": "dft", "known_error": "In our tests on 54 crystals with direct gaps over 1.2 eV, it missed the refractive index measured below the gap by 3% on average, while Abbe numbers were about a quarter too high, and absorption near the edge was often only half the measured."}, "notes": ["If p, d or f levels of Pt form a band edge, spin–orbit coupling mixes them, which can brighten a weak or forbidden transition, though not one that parity forbids, and can shrink the spread between polarisations.", "If this gap lies between the filled and the empty d levels of Pt, excitations within that shell can absorb light far below it.", "The onsets share the error of HSE06's gap. We have no test on such crystals, and in our tests on nine compounds of Pd, Pt or Ir without moments, none an oxide, fluoride or chloride, HSE06 missed the measured gap by 0.3 eV on average, either way.", "Coordinates of k are in the reciprocal axes of the conventional cell.", "The remaining notes are on the crystal's structure and ground state.", "In our tests on compounds of Rh, Ir, Pd, Pt or Au with oxygen or a halogen, the gap in r²SCAN was typically 30 to 50% narrower than HSE06's, which may itself be too wide.", "With spin–orbit coupling a gap in r²SCAN is usually too narrow, so it needn't be nearer the real one than the gap without."], "caution": "Some of these results are doubtful; see the notes after them.", "values": {"refractive_index_at_long_wavelengths": 1.52, "electronic_permittivity": 2.31, "refractive_index_at_589_nm": 1.53, "refractive_index_at_589_nm_by_polarisation": {"along b": 1.53, "at 40° from a": 1.53, "at 16° from c": 1.55}, "birefringence_at_long_wavelengths": 0.019, "birefringence_at_589_nm": 0.019, "abbe_number": 51, "onset_of_direct_absorption_at_1_per_μm_eV": 4.85, "onset_above_band_gap_eV": 0.08, "onset_of_direct_absorption_at_10_per_μm_eV": 7.18, "direct_absorption_at_589_nm_per_μm": 0, "efficiency_of_an_ideal_solar_cell_0.5_μm_thick_by_direct_absorption_percent": 0.0}, "structure": {"cell": {"a": 7.362, "b": 8.111, "c": 5.448, "beta": 114.27}, "sites": [["Na", "4g", 0, 0.268, 0], ["Pt", "2c", 0, 0, 0.5], ["H", "4i", 0.3588, 0, 0.2852], ["F", "4i", 0.1429, 0, 0.2676], ["F", "4i", 0.4712, 0, 0.2399], ["F", "8j", 0.1649, 0.1704, 0.739]], "relaxed_in": "r²SCAN", "starting_structure": "a calculated one, made by putting other elements into a structure from the Materials Project or the Crystallography Open Database and relaxing it with the learned potential PET-OMat"}, "ground_state": {"method": "r²SCAN", "program": "dft", "energy_above_hull_meV_per_atom": 0, "magnetic_order": "none"}, "notes_on_the_results": {"notes": ["Every transition is moved up by 1.71 eV, which makes the least direct gap 4.77 eV, as in HSE06. That is also its band gap.", "The transition across r²SCAN's least direct gap, at the zone-boundary point k = (1, 0, −0.5), is forbidden or nearly so: its Kane energy 2|p|²/m is under 0.01 eV. No transition at that point up to 3.0 eV higher has a mean Kane energy of 1 eV.", "Some polarisation reaches 1 per μm at 4.81 eV, and at 5.21 eV all of them do, a spread of 0.39 eV. The first polarisation lies at 11° from c and the last at 8° from a, 85° apart. In between, the strongest absorption falls back to 1.7 per μm, at 5.02 eV.", "Up to 12 eV, the mean ε₂, smoothed by 0.1 eV, has peaks of 3.4 at 8.2 eV and 6.6 at 9.1 eV.", "Spin–orbit coupling, which is left out, narrows the least direct gap by 0.19 eV, and may move the onsets by as much."]}, "run_times": {"this_property": ["HSE06 single point with band energies (13 atoms, 36 k-points, bands at 6 k-points): 12 s on 16 vCPUs (Intel Xeon).", "r²SCAN single point with independent-particle optics (13 atoms, 5×5×5 k-mesh, 87 bands, k·p interpolation between the k-points): 54 s on 4 vCPUs (Intel Xeon).", "r²SCAN single point with independent-particle optics (13 atoms, 5×5×5 k-mesh, 1 k-point for the optics, 25 empty bands): 26 s on 4 vCPUs (Intel Xeon).", "Together these used 8.5 vCPU-minutes."]}}